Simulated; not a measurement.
{"formula": "La2Co2Si", "space_group": "C2/c", "property": "band gap", "method": {"name": "HSE06, without phonons or spin–orbit coupling", "program": "dft", "known_error": "In our tests HSE06 closed several narrow gaps, of up to 0.3 eV, and an optical one of 0.75 eV. A zero can also be false where the real crystal has a lower symmetry."}, "notes": ["The remaining notes are on the crystal's structure and ground state.", "r²SCAN puts the magnetic metals Cr, Fe and Co too low in energy beside many of their compounds, so one that has been made can seem unstable, most of all where that element is among its competing phases."], "caution": "The crystal's structure or ground state is in some doubt; see the notes after the results.", "values": {"band_gap_eV": 0.0}, "structure": {"cell": {"a": 9.579, "b": 5.852, "c": 7.411, "beta": 109.06}, "sites": [["La", "8f", 0.1536, 0.1365, 0.163], ["Co", "8f", 0.1137, 0.3633, 0.5159], ["Si", "4e", 0, 0.6031, 0.25]], "relaxed_in": "r²SCAN", "starting_structure": "a guess, made by putting other elements into a known structure and scaling its cell"}, "ground_state": {"method": "r²SCAN", "program": "dft", "energy_above_hull_meV_per_atom": 136, "band_gap_eV": 0.0, "magnetic_order": "none"}, "notes_on_the_results": {"notes": ["The remaining notes are on the crystal's structure and ground state.", "Another structure of this formula, one from Alexandria in space group R-3m, lies 43 meV per atom below the crystal."]}, "run_times": {"this_property": ["HSE06 single point with band energies (10 atoms, 72 k-points, bands at 9 k-points): 54 s on 16 vCPUs (Intel Xeon)."]}}